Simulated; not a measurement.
{"material": "β-Al₀.₂₅Ga₁.₇₅O₃/β-In₀.₂₅Ga₁.₇₅O₃ on β-In₀.₂₅Ga₁.₇₅O₃(−201)", "family": "junctions of β-Ga₂O₃'s alloys", "design": {"substrate": "beta-In0.25Ga1.75O3", "face": "-201", "first": "beta-Al0.25Ga1.75O3", "second": "beta-In0.25Ga1.75O3"}, "junction": "β-Al₀.₂₅Ga₁.₇₅O₃/β-In₀.₂₅Ga₁.₇₅O₃ on β-In₀.₂₅Ga₁.₇₅O₃(−201)", "structure": "β-gallia", "substrate": "β-In₀.₂₅Ga₁.₇₅O₃", "face": "(−201)", "method": {"program": "dft", "version": "0.2.0 for most permittivities and relaxations of superlattices", "settings": "PAW at 520 eV. Each layer is relaxed in r²SCAN as a strained bulk crystal. Its band edges are those of a dielectric-dependent hybrid, which is PBE0 with its share of exact exchange set once to the inverse of the layer's electronic permittivity in r²SCAN. r²SCAN adds the shifts from a finer k-mesh and from spin–orbit coupling. The potentials at the atoms of an r²SCAN superlattice line up the two layers, whose middles are held while the interfaces relax, and the barriers are the mean of its two interfaces'."}, "check_against_measurements": {"summary": "The barrier for electrons was compared with 10 measured junctions of β-(Al,Ga)₂O₃ on β-Ga₂O₃ (Bhuiyan et al., 2020, 2021 and 2023; Wakabayashi et al., 2018), each a valence offset from photoemission plus measured gaps, with up to 52% Al, which was rounded to eighths. Its mean error was 0.07 eV in a value and 0.12 eV in a change between two junctions, but nine of the ten come from one laboratory and are uncertain by 0.15 to 0.2 eV, and four are on (100), which isn't offered here since its calculated value depends by up to 0.2 eV on where the alloy's cell is cut. The barrier for holes, on which the type of alignment rests, failed its check, and the face's effect, alloys with In or more Al, other substrates and the gaps are unchecked.", "properties": {"barrier for electrons": {"bar": "met", "least_change_taken_as_resolved": "0.2 eV"}}, "failed": {"barrier for holes": "an error in a change of 0.133 eV, against a bar of 0.06 and 0.125 for predicting no change"}}, "warnings": "An alloy is one small ordered cell, the interfaces are undoped, and the atoms don't vibrate. Whether a layer could be grown, or would relax its strain, separate or take another structure, is untested.", "definitions": "The barrier for electrons is the second layer's conduction edge less the first's, and that for holes is the first's valence edge less the second's. Of the four methods, the last is the result, and the only one that the check against measurements speaks of. The substrate only sets the lattice in the plane. Strain is positive under tension, against a lattice that in an alloy is interpolated linearly between calculated ones.", "barriers_from_the_first_layer_into_the_second_eV": {"r²SCAN": {"electrons": -0.114, "holes": -0.021}, "HSE06": {"electrons": -0.111, "holes": -0.023}, "dielectric-dependent hybrid": {"electrons": -0.139, "holes": -0.071}, "that hybrid with spin–orbit coupling": {"electrons": -0.139, "holes": -0.071}}, "calculated_alignment": "between straddling and staggered, as one barrier is under 0.1 eV", "layers": [{"material": "β-Al₀.₂₅Ga₁.₇₅O₃", "is_an_ordered_model_of_an_alloy": true, "strains_along_the_cell_vectors_in_the_plane_percent": [2.24, 2.08], "principal_strains_in_the_plane_percent": [2.08, 2.24], "strain_along_the_growth_percent": -1.63, "mean_bonds_A": {"Al–O": 1.966, "Ga–O": 2.016, "Ga–O in tetrahedra": 1.855}, "electronic_permittivity_r2scan": 3.71, "share_of_exact_exchange": 0.269, "orbitals_of_the_edges_r2scan": {"valence": {"O 2p": 0.985, "Ga 3d": 0.01}, "conduction": {"O 2s": 0.308, "O 2p": 0.027, "Al 3s": 0.042, "Ga 4s": 0.615, "Ga 4p": 0.008}}, "gap_eV": {"r²SCAN": 2.918, "HSE06": 4.049, "dielectric-dependent hybrid": 4.966, "that hybrid with spin–orbit coupling": 4.966}, "structure_before_relaxing_A": {"symbols": ["O", "O", "O", "O", "O", "O", "O", "O", "O", "O", "O", "O", "Al", "Ga", "Ga", "Ga", "Ga", "Ga", "Ga", "Ga"], "cell": [[14.995654, 0.0, 0.0], [0.0, 3.086, 0.0], [3.36898, 0.0, 4.611798]], "positions": [[3.325317, 0.0, 1.00076], [10.823144, 1.543, 1.00076], [13.262546, 0.0, 1.014595], [5.76472, 1.543, 1.014595], [8.330624, 0.0, 1.222126], [15.828451, 1.543, 1.222126], [10.03401, 0.0, 3.389671], [2.536183, 1.543, 3.389671], [5.102087, 0.0, 3.597202], [12.599914, 1.543, 3.597202], [15.039317, 0.0, 3.611037], [7.54149, 1.543, 3.611037], [5.118736, 0.0, 0.027671], [12.616563, 1.543, 0.027671], [13.245897, 0.0, 4.584127], [5.748071, 1.543, 4.584127], [14.943102, 0.0, 1.775542], [7.445275, 1.543, 1.775542], [3.421531, 0.0, 2.836256], [10.919358, 1.543, 2.836256]]}, "structure_after_relaxing_A": {"symbols": ["O", "O", "O", "O", "O", "O", "O", "O", "O", "O", "O", "O", "Al", "Ga", "Ga", "Ga", "Ga", "Ga", "Ga", "Ga"], "cell": [[14.995654, 0.0, 0.0], [0.0, 3.086, 0.0], [3.483395, 0.0, 4.595321]], "positions": [[3.441729, 0.0, 0.986195], [10.849227, 1.543, 1.012983], [13.326926, 0.0, 0.986589], [5.795755, 1.543, 0.937655], [8.333506, -0.0, 1.206762], [15.888359, 1.543, 1.202698], [10.053067, -0.0, 3.422843], [2.636675, 1.543, 3.38469], [5.200183, 0.0, 3.598751], [12.627619, 1.543, 3.605056], [15.104461, -0.0, 3.596792], [7.65365, 1.543, 3.606174], [5.11714, -0.0, 0.016343], [12.613186, 1.543, 0.024163], [13.336244, -0.0, 4.579229], [5.902796, 1.543, 4.577159], [15.011418, -0.0, 1.729895], [7.459471, 1.543, 1.738407], [3.511339, 0.0, 2.856285], [10.927734, 1.543, 2.884545]]}}, {"material": "β-In₀.₂₅Ga₁.₇₅O₃", "is_an_ordered_model_of_an_alloy": true, "strains_along_the_cell_vectors_in_the_plane_percent": [0.0, 0.0], "principal_strains_in_the_plane_percent": [-0.0, 0.0], "strain_along_the_growth_percent": 0.03, "mean_bonds_A": {"In–O": 2.142, "Ga–O": 2.011, "Ga–O in tetrahedra": 1.848}, "electronic_permittivity_r2scan": 3.82, "share_of_exact_exchange": 0.262, "orbitals_of_the_edges_r2scan": {"valence": {"O 2p": 0.982, "Ga 4p": 0.007, "Ga 3d": 0.006}, "conduction": {"O 2s": 0.308, "O 2p": 0.014, "In 5s": 0.106, "Ga 4s": 0.559, "Ga 4p": 0.011}}, "gap_eV": {"r²SCAN": 2.783, "HSE06": 3.915, "dielectric-dependent hybrid": 4.756, "that hybrid with spin–orbit coupling": 4.757}, "structure_before_relaxing_A": {"symbols": ["O", "O", "O", "O", "O", "O", "O", "O", "O", "O", "O", "O", "In", "Ga", "Ga", "Ga", "Ga", "Ga", "Ga", "Ga"], "cell": [[14.995654, 0.0, 0.0], [0.0, 3.086, 0.0], [3.46135, 0.0, 4.729733]], "positions": [[3.345361, 0.0, 1.026352], [10.843188, 1.543, 1.026352], [13.282868, 0.0, 1.040541], [5.785041, 1.543, 1.040541], [8.355102, 0.0, 1.253379], [15.852929, 1.543, 1.253379], [10.101902, 0.0, 3.476354], [2.604075, 1.543, 3.476354], [5.174136, 0.0, 3.689192], [12.671963, 1.543, 3.689192], [15.111643, 0.0, 3.703381], [7.613816, 1.543, 3.703381], [5.11929, 0.0, 0.028378], [12.617117, 1.543, 0.028378], [13.337713, 0.0, 4.701355], [5.839886, 1.543, 4.701355], [14.978665, 0.0, 1.820947], [7.480838, 1.543, 1.820947], [3.478339, 0.0, 2.908786], [10.976166, 1.543, 2.908786]]}, "structure_after_relaxing_A": {"symbols": ["O", "O", "O", "O", "O", "O", "O", "O", "O", "O", "O", "O", "In", "Ga", "Ga", "Ga", "Ga", "Ga", "Ga", "Ga"], "cell": [[14.995654, 0.0, 0.0], [0.0, 3.086, 0.0], [3.481851, 0.0, 4.731256]], "positions": [[3.206685, -0.0, 1.059394], [10.903146, 1.543, 0.997963], [13.280183, -0.0, 1.02944], [5.880425, 1.543, 1.167697], [8.443379, 0.0, 1.260191], [15.778235, 1.543, 1.264427], [10.295207, 0.0, 3.406928], [2.577216, 1.543, 3.489884], [5.056504, -0.0, 3.746156], [12.752542, 1.543, 3.714278], [15.132689, -0.0, 3.696684], [7.507068, 1.543, 3.657412], [5.129507, -0.0, -0.009239], [12.626587, 1.543, 0.000212], [13.410438, 0.0, 4.715072], [5.731563, 1.543, 4.720733], [14.944267, -0.0, 1.82943], [7.576245, 1.543, 1.7968], [3.408294, -0.0, 2.919248], [11.134867, 1.543, 2.84985]]}}], "superlattice": {"thicknesses_A": {"β-Al₀.₂₅Ga₁.₇₅O₃": 13.8, "β-In₀.₂₅Ga₁.₇₅O₃": 14.2}, "atoms_held": [1, 4, 7, 10, 13, 16, 19, 22, 25, 28, 31, 34, 37, 40, 43, 46, 49, 52, 55, 58, 61, 64, 67, 70, 73, 76, 79, 82, 85, 88, 91, 94, 97, 100, 103, 106, 109, 112, 115, 118], "structure_before_relaxing_A": {"symbols": ["O", "O", "O", "O", "O", "O", "O", "O", "O", "O", "O", "O", "O", "O", "O", "O", "O", "O", "O", "O", "O", "O", "O", "O", "O", "O", "O", "O", "O", "O", "O", "O", "O", "O", "O", "O", "Al", "Al", "Al", "Ga", "Ga", "Ga", "Ga", "Ga", "Ga", "Ga", "Ga", "Ga", "Ga", "Ga", "Ga", "Ga", "Ga", "Ga", "Ga", "Ga", "Ga", "Ga", "Ga", "Ga", "O", "O", "O", "O", "O", "O", "O", "O", "O", "O", "O", "O", "O", "O", "O", "O", "O", "O", "O", "O", "O", "O", "O", "O", "O", "O", "O", "O", "O", "O", "O", "O", "O", "O", "O", "O", "In", "In", "In", "Ga", "Ga", "Ga", "Ga", "Ga", "Ga", "Ga", "Ga", "Ga", "Ga", "Ga", "Ga", "Ga", "Ga", "Ga", "Ga", "Ga", "Ga", "Ga", "Ga", "Ga"], "cell": [[14.995654, 0.0, 0.0], [0.0, 3.086, 0.0], [5.900084, 0.0, 27.979731]], "positions": [[3.441729, 0.0, 0.986195], [6.925124, 0.0, 5.581516], [10.408519, 0.0, 10.176837], [10.849227, 1.543, 1.012983], [14.332622, 1.543, 5.608304], [2.820363, 1.543, 10.203625], [13.326926, 0.0, 0.986589], [1.814667, 0.0, 5.58191], [5.298062, 0.0, 10.177231], [5.795755, 1.543, 0.937655], [9.27915, 1.543, 5.532976], [12.762545, 1.543, 10.128297], [8.333506, 0.0, 1.206762], [11.816901, 0.0, 5.802083], [15.300296, 0.0, 10.397404], [0.892705, 1.543, 1.202698], [4.3761, 1.543, 5.798019], [7.859495, 1.543, 10.39334], [10.053067, 0.0, 3.422843], [13.536462, 0.0, 8.018164], [17.019857, 0.0, 12.613485], [2.636675, 1.543, 3.38469], [6.12007, 1.543, 7.980011], [9.603465, 1.543, 12.575332], [5.200183, 0.0, 3.598751], [8.683578, 0.0, 8.194072], [12.166973, 0.0, 12.789393], [12.627619, 1.543, 3.605056], [16.111014, 1.543, 8.200377], [4.598755, 1.543, 12.795698], [15.104461, 0.0, 3.596792], [3.592202, 0.0, 8.192113], [7.075597, 0.0, 12.787434], [7.65365, 1.543, 3.606174], [11.137045, 1.543, 8.201495], [14.62044, 1.543, 12.796816], [5.11714, 0.0, 0.016343], [8.600535, 0.0, 4.611664], [12.08393, 0.0, 9.206985], [12.613186, 1.543, 0.024163], [1.100927, 1.543, 4.619484], [4.584322, 1.543, 9.214805], [13.336244, 0.0, 4.579229], [16.819639, 0.0, 9.17455], [5.30738, 0.0, 13.769871], [5.902796, 1.543, 4.577159], [9.386191, 1.543, 9.17248], [12.869586, 1.543, 13.767801], [15.011418, 0.0, 1.729895], [3.499159, 0.0, 6.325216], [6.982554, 0.0, 10.920537], [7.459471, 1.543, 1.738407], [10.942866, 1.543, 6.333728], [14.426261, 1.543, 10.929049], [3.511339, 0.0, 2.856285], [6.994734, 0.0, 7.451606], [10.478129, 0.0, 12.046927], [10.927734, 1.543, 2.884545], [14.411129, 1.543, 7.479866], [2.89887, 1.543, 12.075187], [13.65687, 0.0, 14.845357], [17.138721, 0.0, 19.576613], [5.624918, 0.0, 24.307869], [6.357677, 1.543, 14.783926], [9.839528, 1.543, 19.515182], [13.321379, 1.543, 24.246438], [8.734714, 0.0, 14.815403], [12.216565, 0.0, 19.546659], [15.698416, 0.0, 24.277915], [16.33061, 1.543, 14.95366], [4.816807, 1.543, 19.684916], [8.298658, 1.543, 24.416172], [3.89791, 0.0, 15.046154], [7.379761, 0.0, 19.77741], [10.861612, 0.0, 24.508666], [11.232766, 1.543, 15.05039], [14.714617, 1.543, 19.781646], [18.196468, 1.543, 24.512902], [5.749738, 0.0, 17.192891], [9.231589, 0.0, 21.924147], [12.71344, 0.0, 26.655403], [13.027401, 1.543, 17.275847], [16.509252, 1.543, 22.007103], [19.991103, 1.543, 26.738359], [15.506689, 0.0, 17.532119], [18.98854, 0.0, 22.263375], [7.474737, 0.0, 26.994631], [8.207073, 1.543, 17.500241], [11.688924, 1.543, 22.231497], [15.170775, 1.543, 26.962753], [10.58722, 0.0, 17.482647], [14.069071, 0.0, 22.213903], [17.550922, 0.0, 26.945159], [17.957253, 1.543, 17.443375], [6.44345, 1.543, 22.174631], [9.925301, 1.543, 26.905887], [15.579692, 0.0, 13.776724], [4.065889, 0.0, 18.50798], [7.54774, 0.0, 23.239236], [8.081118, 1.543, 13.786175], [11.562969, 1.543, 18.517431], [15.04482, 1.543, 23.248687], [8.864969, 0.0, 18.501035], [12.34682, 0.0, 23.232291], [15.828671, 0.0, 27.963547], [16.181748, 1.543, 18.506696], [19.663599, 1.543, 23.237952], [8.149796, 1.543, 27.969208], [10.398798, 0.0, 15.615393], [13.880649, 0.0, 20.346649], [17.3625, 0.0, 25.077905], [18.02643, 1.543, 15.582763], [6.512627, 1.543, 20.314019], [9.994478, 1.543, 25.045275], [13.858479, 0.0, 16.705211], [17.34033, 0.0, 21.436467], [5.826527, 0.0, 26.167723], [6.589398, 1.543, 16.635813], [10.071249, 1.543, 21.367069], [13.5531, 1.543, 26.098325]]}, "structure_after_relaxing_A": {"symbols": ["O", "O", "O", "O", "O", "O", "O", "O", "O", "O", "O", "O", "O", "O", "O", "O", "O", "O", "O", "O", "O", "O", "O", "O", "O", "O", "O", "O", "O", "O", "O", "O", "O", "O", "O", "O", "Al", "Al", "Al", "Ga", "Ga", "Ga", "Ga", "Ga", "Ga", "Ga", "Ga", "Ga", "Ga", "Ga", "Ga", "Ga", "Ga", "Ga", "Ga", "Ga", "Ga", "Ga", "Ga", "Ga", "O", "O", "O", "O", "O", "O", "O", "O", "O", "O", "O", "O", "O", "O", "O", "O", "O", "O", "O", "O", "O", "O", "O", "O", "O", "O", "O", "O", "O", "O", "O", "O", "O", "O", "O", "O", "In", "In", "In", "Ga", "Ga", "Ga", "Ga", "Ga", "Ga", "Ga", "Ga", "Ga", "Ga", "Ga", "Ga", "Ga", "Ga", "Ga", "Ga", "Ga", "Ga", "Ga", "Ga", "Ga"], "cell": [[14.995654, 0.0, 0.0], [0.0, 3.086, 0.0], [5.900084, 0.0, 27.979731]], "positions": [[3.437089, 0.0, 0.936239], [6.925124, 0.0, 5.581516], [10.396952, -0.0, 10.171781], [10.835836, 1.543, 0.992569], [14.332622, 1.543, 5.608304], [2.841553, 1.543, 10.158095], [13.310685, 0.0, 0.9688], [1.814667, 0.0, 5.58191], [5.285646, -0.0, 10.189619], [5.80866, 1.543, 0.905213], [9.27915, 1.543, 5.532976], [12.737275, 1.543, 10.109232], [8.33637, 0.0, 1.185729], [11.816901, 0.0, 5.802083], [15.310232, -0.0, 10.428645], [0.889068, 1.543, 1.184708], [4.3761, 1.543, 5.798019], [7.84919, 1.543, 10.382664], [10.049641, 0.0, 3.4162], [13.536462, 0.0, 8.018164], [17.261916, 0.0, 12.53602], [2.635638, 1.543, 3.370018], [6.12007, 1.543, 7.980011], [9.578978, 1.543, 12.568745], [5.18563, 0.0, 3.584182], [8.683578, 0.0, 8.194072], [12.07506, -0.0, 12.843413], [12.616833, 1.543, 3.601622], [16.111014, 1.543, 8.200377], [4.737686, 1.543, 12.816948], [15.098955, 0.0, 3.585525], [3.592202, 0.0, 8.192113], [7.131921, 0.0, 12.78839], [7.648325, 1.543, 3.595998], [11.137045, 1.543, 8.201495], [14.433832, 1.543, 12.752197], [5.130597, 0.0, -0.018637], [8.600535, 0.0, 4.611664], [12.066053, 0.0, 9.186916], [12.594368, 1.543, -0.000238], [1.100927, 1.543, 4.619484], [4.589124, 1.543, 9.183899], [13.334324, 0.0, 4.563848], [16.819639, 0.0, 9.17455], [5.398814, 0.0, 13.809615], [5.892697, 1.543, 4.557141], [9.386191, 1.543, 9.17248], [12.722373, 1.543, 13.843784], [15.004395, 0.0, 1.705275], [3.499159, 0.0, 6.325216], [6.978407, -0.0, 10.927703], [7.464925, 1.543, 1.720598], [10.942866, 1.543, 6.333728], [14.391404, 1.543, 10.889686], [3.498728, 0.0, 2.811904], [6.994734, 0.0, 7.451606], [10.438186, -0.0, 12.038751], [10.920663, 1.543, 2.86407], [14.411129, 1.543, 7.479866], [3.101267, 1.543, 11.998062], [13.66152, -0.0, 14.89312], [17.138721, 0.0, 19.576613], [5.63623, 0.0, 24.312947], [6.374906, 1.543, 14.809092], [9.839528, 1.543, 19.515182], [13.300646, 1.543, 24.294369], [8.751156, -0.0, 14.83254], [12.216565, 0.0, 19.546659], [15.710911, 0.0, 24.262074], [16.321838, 1.543, 14.970277], [4.816807, 1.543, 19.684916], [8.328306, 1.543, 24.438331], [3.900948, -0.0, 15.071853], [7.379761, 0.0, 19.77741], [10.855538, 0.0, 24.483094], [11.233502, 1.543, 15.071822], [14.714617, 1.543, 19.781646], [18.20606, 1.543, 24.522934], [5.756764, -0.0, 17.206154], [9.231589, 0.0, 21.924147], [12.483728, -0.0, 26.741965], [13.030439, 1.543, 17.290944], [16.509252, 1.543, 22.007103], [20.006847, 1.543, 26.742094], [15.521679, -0.0, 17.544394], [18.98854, 0.0, 22.263375], [7.553911, 0.0, 26.94944], [8.22167, 1.543, 17.503785], [11.688924, 1.543, 22.231497], [15.041456, 1.543, 26.944564], [10.593289, -0.0, 17.495634], [14.069071, 0.0, 22.213903], [17.493897, -0.0, 26.945432], [17.958282, 1.543, 17.451577], [6.44345, 1.543, 22.174631], [10.098606, 1.543, 26.951768], [15.561273, -0.0, 13.797822], [4.065889, 0.0, 18.50798], [7.563071, -0.0, 23.260092], [8.100543, 1.543, 13.812261], [11.562969, 1.543, 18.517431], [15.041524, 1.543, 23.275174], [8.868303, -0.0, 18.516929], [12.34682, 0.0, 23.232291], [15.742412, -0.0, 27.929687], [16.191577, 1.543, 18.523914], [19.663599, 1.543, 23.237952], [8.291748, 1.543, 27.89031], [10.404409, -0.0, 15.641526], [13.880649, 0.0, 20.346649], [17.363955, 0.0, 25.07147], [18.019331, 1.543, 15.59464], [6.512627, 1.543, 20.314019], [10.031412, 1.543, 25.081974], [13.871406, -0.0, 16.746007], [17.34033, 0.0, 21.436467], [5.858005, 0.0, 26.176928], [6.597653, 1.543, 16.660568], [10.071249, 1.543, 21.367069], [13.361551, 1.543, 26.177082]]}}, "run_times": ["r²SCAN relaxation of a strained layer in the DFT code, 2 runs (20 atoms): 28 to 70 s each on 16 vCPUs (AMD EPYC, Intel Xeon).", "r²SCAN bands and permittivity of a strained layer in the DFT code, 2 runs (20 atoms): 43 to 94 s each on 16 vCPUs (AMD EPYC, Intel Xeon).", "r²SCAN, HSE06, dielectric-dependent hybrid and spin–orbit levels of a strained layer in the DFT code, 2 runs (20 atoms): 65 to 138 s each on 16 vCPUs (AMD EPYC, Intel Xeon).", "r²SCAN relaxation of the superlattice (120 atoms): 125 s on 16 vCPUs (AMD EPYC)."]}